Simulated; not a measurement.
{"formula": "In2PaBr6", "space_group": "P2_1/c", "property": "lattice thermal conductivity", "of": {"temperature_K": 300}, "method": {"name": "the phonons' Boltzmann equation with three-phonon, four-phonon and isotope scattering but none by spins, and wave-like tunnelling between branches, on forces from r²SCAN+rVV10", "program": "The DFT code, phono3py 4.13 and FourPhonon 1.3, with our own scripts for the force constants", "known_error": "In our tests near 300 K, some in PBEsol, crystals that were too anharmonic for this method or had imaginary modes came out at 0.3 to 4 times the measured value."}, "notes": ["The crystal is taken as perfectly ordered, and any mixing of its elements on one kind of site, as in a solid solution, would usually lower the conductivity, and greatly if their masses differ widely.", "The forces are those of the ferromagnetic state that was calculated, at 0 K. Heat that the spins carry is left out, and so is their scattering of phonons. That scattering would lower the lattice's part, above all where the spins are disordered. In our test at 300 K, MnF₂, MnO and MnTe, and NiO and Fe₂O₃ with a U, came out at 0.7 to 1.4 times their measured conductivities, but Cr₂O₃ at 3.4 times.", "An element's sites are numbered in the order in which the structure lists them.", "Pa is taken as one isotope, and the defects that radioactive decay leaves in a real crystal, which lower its conductivity, are left out.", "Wavevectors q are in the reciprocal axes of the conventional cell.", "The vibrations are calculated without spin–orbit coupling, which can shift them with such heavy atoms.", "The remaining notes are on the crystal's structure and ground state.", "Few compounds of Pa have been made, so a missing competing phase is likelier than usual.", "A partly filled 5f shell has several states in r²SCAN, and a calculation can end in one that is up to 0.1 eV per atom above the lowest, with another gap and another ranking of the magnetic orders.", "r²SCAN puts the filled 5f levels of protactinium too high and the empty ones too low, so the real gap may be much wider than r²SCAN's, as it was by 1.5 to 2 eV in our tests of three dioxides.", "With spin–orbit coupling a gap in r²SCAN+rVV10 is usually too narrow, so it needn't be nearer the real one than the gap without.", "r²SCAN+rVV10 can choose the wrong magnetic order, or give one to a crystal that really has none."], "caution": "Some of these results are doubtful; see the notes after them.", "values": {"conductivity_W_per_m_K": null}, "structure": {"cell": {"a": 7.424, "b": 7.975, "c": 12.743, "beta": 124.25}, "sites": [["In", "4e", 0.2805, 0.0875, 0.7583], ["Pa", "2a", 0, 0, 0], ["Br", "4e", 0.1604, 0.0154, 0.258], ["Br", "4e", 0.2327, 0.7024, 0.0465], ["Br", "4e", 0.3565, 0.1876, 0.0434]], "relaxed_in": "r²SCAN+rVV10", "starting_structure": "a calculated one from the Alexandria database"}, "ground_state": {"method": "r²SCAN+rVV10", "program": "dft", "energy_above_hull_meV_per_atom": 0, "magnetic_order": "ferromagnetic", "kind_of_order_is_decided_in_this_method": false}, "notes_on_the_results": {"notes": ["The conductivity isn't settled, since at 300 K the calculated widths of its phonons are on average 16.4% of their frequencies, counting none as over 100%, and we trust this perturbation theory only up to 8%. Without four-phonon scattering, whose calculated rates are unsure once they are so high, the mean width would be 9.5%. The fitted force constants give no imaginary phonon.", "The solution itself came to 0.22 W/(m K), as a mean over directions. That and the figures below may be far off, and count as no values. In our tests, crystals that were too anharmonic mostly came out at 0.4 to 0.9 times their measured conductivities, but CuI at 4 times. The force constants were fitted to the forces in 78 randomly displaced supercells, with Born charges found by perturbation theory with PBEsol+U, on the crystal as relaxed in that, with a U of 4 eV on Pa.", "By direction, the solution came to 0.22 W/(m K) along a, 0.20 along b and 0.23 along c, and its principal values are 0.20, 0.22 and 0.23. The lowest lies along b.", "The heat capacity is 1.17 MJ/(m³ K). In displacements as large as classical thermal motion's, the cubic forces are 25% of the harmonic ones. The strongest bonds set that figure, which says little of a loosely held atom. Over all the modes, most of which carry little heat, the phonons' widths are on average 16.4% of their frequencies, and would be 9.5% without four-phonon scattering. Four-phonon collisions make 25% of the scattering of those that carry the heat.", "Half of the heat is carried by phonons below 14 cm⁻¹, and nine tenths below 64, in a spectrum that reaches 201 and whose widest gap runs from 94 to 150. Half is carried by free paths of over 4.6 nm, in modes that hold 0.72% of the heat capacity. Half is carried by phonons that are faster than 0.98 km/s, and half by those that live longer than 4.2 ps. These medians follow whichever modes still carry the heat, so more scattering can raise them.", "By frequency, in steps of 20 cm⁻¹ from zero, the shares of the heat are 73, 14, 3, 3, 1, 0, 0, 1, 0 and 6%. By branch, counted from the lowest at each wavevector, the first 6 carry 27, 26, 21, 5, 2 and 1%, and the other 48 together 18%.", "These are the 8 modes with the largest shares of the heat on this mesh of 405 wavevectors, each with its number of equivalent wavevectors, its frequency, speed and lifetime, and their joint share: branch 3 at q = (0, 1/9, 0), ×2, 8 cm⁻¹, 1.6 km/s, 21 ps, 3.2%; branch 1 at q = (0, 1/9, 1/5), ×4, 5 cm⁻¹, 1.2 km/s, 16 ps, 2.8%; branch 2 at q = (0, 1/9, 0), ×2, 6 cm⁻¹, 1.3 km/s, 31 ps, 2.7%; branch 3 at q = (0, 0, 1/5), ×2, 13 cm⁻¹, 2.1 km/s, 7.6 ps, 2.4%; branch 3 at q = (0, 1/9, 1/5), ×4, 17 cm⁻¹, 2.0 km/s, 4.6 ps, 2.1%; branch 3 at q = (1/9, 0, −1/5), ×2, 13 cm⁻¹, 2.1 km/s, 6.7 ps, 2.1%; branch 3 at q = (1/9, 1/9, −1/5), ×4, 15 cm⁻¹, 2.0 km/s, 4.0 ps, 1.9%; branch 1 at q = (1/9, 1/9, 0), ×4, 6 cm⁻¹, 1.0 km/s, 15 ps, 1.8%. The modes nearest Γ also stand for the longer waves that the mesh misses, so their shares, and those of the lowest frequencies, depend on the mesh. The four-phonon rates are sampled at random, so the lifetime and share of a mode that is scattered mostly that way can be far off.", "It would be 15% higher without four-phonon scattering, the same with one isotope of each element, and the same by relaxation times. Tunnelling between modes gives 58% of it, or 0.13 W/(m K), which is left out of the shares of the heat above. Our own correction for the longest sound waves, which phono3py's mesh samples poorly, gives 6% of the conductivity. In grains of 100 nm, whose walls scatter every phonon, it is 0.21 W/(m K), or 95% as much. That includes 0.13 W/(m K) of tunnelling, which was calculated again with the walls' scattering added to the modes' widths. Of the heat in those grains, tunnelling aside, half is carried below 15 cm⁻¹ and nine tenths below 69, and the lowest three branches carry 72%. With tunnelling, the conductivity within such a grain is 0.21 W/(m K) along a, 0.19 along b and 0.22 along c. Tunnelling isn't calculated again for the mean values without four-phonon scattering and with one isotope of each element, but is held at 0.13 W/(m K).", "By the fitted force constants, the lowest optical mode at Γ is 22 cm⁻¹, with 38% of its kinetic energy on Br (15% on Br2 and 13% on Br3), 38% on In and 24% on Pa; and the lowest mode of the waves that double the cell, at q = (0, 1/2, 1/2), is 13 cm⁻¹, with 47% of its kinetic energy on Br (17% on Br3 and 16% on Br1), 29% on Pa and 24% on In. Under 40 cm⁻¹ the fit can be off by tens of cm⁻¹, and can hide a weak instability. A mode can be low because its atoms are heavy, so these shares needn't show which atom is held most loosely.", "At 300 K its phonons are strongly damped. Heat then also shifts their frequencies, which is left out, and can change the value by a third or more.", "A separate calculation of its harmonic spectrum, by frozen waves, found no imaginary mode at its own wavevectors.", "The remaining notes are on the crystal's structure and ground state.", "The crystal's relaxation moved far from the starting structure.", "The ground state's moments on protactinium are the spins alone, without the orbital moments that spin–orbit coupling brings. The real moments on protactinium, and their order, may be quite different, or they may vanish.", "The magnetic order is undecided, since the lowest states are too close to rank with confidence. The spins lie 7.4 Å or more apart and hardly couple, so they would be paramagnetic at all but the lowest temperatures.", "The gap depends on the order: in r²SCAN+rVV10 and on the same k-points, another state, with opposed spins and no net moment, has a gap that is 0.06 eV wider."]}, "run_times": {"this_property": ["Drawing of randomly displaced supercells: 2 s on 4 vCPUs (AMD EPYC).", "r²SCAN+rVV10 single point, 82 runs (spin-polarised): from 14 s (54 atoms, 4 k-points) to 3.9 min (90 atoms, 4 k-points) on 16 vCPUs, summing to 81 min.", "PBEsol+U single point, 4 runs (18 atoms, spin-polarised): from 26 s (12 k-points, light settings) to 89 s (18 k-points) on 4 vCPUs (Intel Xeon), summing to 3.4 min.", "PBEsol+U search for the lowest filling of the orbitals, 2 runs (18 atoms, 4 k-points, spin-polarised, light settings): 20 to 33 s each on 4 vCPUs (Intel Xeon).", "PBEsol+U relaxation, 2 runs (18 atoms, spin-polarised): 2.2 min (18 k-points, 18 steps) and 2.5 min (60 k-points, 2 steps) on 16 vCPUs.", "PBEsol+U single point with band energies, 2 runs (18 atoms, 60 k-points, spin-polarised): 25 s (bands at 44 k-points) and 31 s (bands at 70 k-points) on 16 vCPUs (AMD EPYC).", "PBEsol+U DFPT permittivity and Born charges with their ground state (18 atoms, 24 k-points, 288-point k-mesh for the field's response in a reduced basis, spin-polarised): 9.9 min on 32 vCPUs (Intel Xeon).", "phono3py and FourPhonon, phonon Boltzmann transport with three-phonon scattering and randomly sampled four-phonon processes, after a fit of force constants to given forces (18 atoms, 405 three-phonon q-points): 5.3 min on 16 vCPUs (AMD EPYC).", "Together these used 30 vCPU-hours."]}}